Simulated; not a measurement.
{"material": "amorphous Si₂N₂O", "defect": "Y in place of Si", "method": "These results are calculated by density functional theory, in the hybrid HSE06 unless a key names another functional. The film is modelled by 6 periodic cells, with no surface, which were chosen from 32 for a low energy, a wide gap and few dangling bonds. First the learned potential PET-MAD-S 1.6 quenched 1 from the melt at about 60 K/ps, with springs to keep hot anions from pairing; learned NEP potentials quenched 5 from the melt at about 4 K/ps and a chosen density, with springs against gas molecules, and the learned PET-MAD-S 1.6 annealed those. r²SCAN then aged each by keeping whichever of over 100 local disturbances lowered it, and r²SCAN+rVV10 relaxed it to zero stress. Plain r²SCAN then relaxed its atoms once more. Each site is a random Si atom of a cell. The film only relaxes about the defect, and isn't melted or annealed with it, so an impurity that was there during growth may be bonded otherwise. Our plane-wave PAW DFT code relaxed each charge at fixed volume and spin, first in r²SCAN (500 eV) from distorted starts and from the neighbouring charges' structures, and then in HSE06 (450 eV) from the best of those, at the k-point (¼, ¼, ¼), with Γ too for the band edges. Spin–orbit coupling and zero-point motion are left out. Charged cells have Kumagai and Oba's correction, and vertical levels that of Gake et al., both in our own code, with the film's dielectric constants from perturbation theory in r²SCAN, at Γ in one to three of its cells.", "known_error": "In our tests, mostly on vacancies, H and main-group guests in oxides and nitrides, a site's thermodynamic level in HSE06 moved by 0.05 eV in VASP at the same structures (root mean square), by 0.2 in a cell four times as large, and by 0.2 with 60% more starts, which moved a mean of six sites by 0.1. Most hardly moved, and a few by 1 eV or more. Those starts moved HSE06's vertical levels by 0.4 eV, and formation energies in both HSE06 and r²SCAN by 0.2, apart from two sites in Si₃N₄. Where we compared them, HSE06's gaps of such cells lay from about 1.5 eV under measured ones (SiO₂ and AlN) to about 1 over (Nb₂O₅), so whether a level near an edge is in a real film's gap isn't settled.", "check_against_measurements": "We found no measured level of an identified defect in an amorphous nitride. In HSE06, eleven vertical levels in amorphous oxides were 0.9 eV from measured absorption, photoemission and detrapping energies (root mean square), which misses our bar of 0.6, though an absorption also has the attraction that these leave out. The error in a change was 1.2 eV, against 2.1 for predicting none. HSE06's thermodynamic levels in two silicate glasses failed against redox potentials in melts: under 80% of pairs were in order, and changes were worse than predicting none. A melt compensates each charge and these cells don't, and the errors follow the defect's charge, by about 1 eV for each unit.", "definitions": "A level is the Fermi level at which two relaxed charges are equal in energy, whatever barrier lies between them. A vertical level keeps the atoms of its first charge, and has no attraction between electron and hole. Each method's edges are its own highest filled and lowest empty levels of the same cell with nothing added. They can be tail states, and they and the film's own traps can lie on the miscoordinated atoms that a fast quench leaves. U is the level at which a charge gains an electron less that at which it loses one. It is given only at sites where every carrier is on or beside the defect, and the spin on the Y changes in both steps with no bond between anions made or broken, so its mean needn't be the difference of the mean levels. A carrier counts as spread if under about half of it lies in a sphere of 15 atoms' volume. So small a cell can't hold a shallow, hydrogen-like state. A state with no unpaired electron is spin-restricted. Each method has its own state of each charge, which is the lowest that it found, except that one with a spread carrier has to be 0.7 eV lower to count, and one with a carrier trapped elsewhere 0.5 eV. Charges that weren't tried can be lower, as the film itself can trap further carriers. A bond is any contact within 0.45 Å of the covalent radii's sum that no third atom bridges at over 80°. Formation energies have the Fermi level at the method's own valence edge, and exchange atoms with hcp Y and Si. They leave out what the glass itself gained, where undoing the defect shows a gain. If the Y held all the change, its formal valence would be the charge plus 4. An atom's spin or share is that in its Voronoi cell.", "charges_tried": ["0", "−1"], "site": "4 of 6", "place_angstrom": [8.3, 4.97, 2.28], "bonds_of_the_Si_that_was_there_in_r2scan": "O at 1.66, N at 1.73, N at 1.79, N at 1.80 Å", "the_host_cells_atoms_by_number_of_bonds_in_r2scan": {"N": {"2": 1, "3": 42, "4": 1}, "O": {"2": 21, "3": 1}, "Si": {"4": 43, "5": 1}}, "structure_before_relaxing_made_from_the_r2scan_host": {"lattice_angstrom": [[10.914, -0.054, 0.13], [-0.053, 10.966, 0.241], [0.13, 0.241, 10.804]], "positions_angstrom": {"N1": [7.07, 7.89, 7.65], "N2": [8.35, 8.56, 3.06], "N3": [9.15, 5.31, 3.82], "N4": [4.66, 2.95, 1.29], "N5": [0.16, 7.31, 9.92], "N6": [0.18, 7.77, 3.77], "N7": [9.4, 1.36, 2.13], "N8": [4.72, 7.59, 9.45], "N9": [7.15, 4.11, 5.3], "N10": [1.96, 6.48, 0.44], "N11": [10.13, 6.5, 1.86], "N12": [2.48, 6.41, 8.42], "N13": [0.32, 10.53, 9.38], "N14": [7.04, 9.57, 5.29], "N15": [10.69, 0.41, 7.08], "N16": [4.58, 2.88, 9.33], "N17": [0.65, 8.8, 1.21], "N18": [1.11, 5.06, 3.79], "N19": [4.57, 0.67, 7.57], "N20": [6.7, 1.43, 5.86], "N21": [6.26, 9.37, 9.93], "N22": [10.74, 10.15, 3.73], "N23": [9.74, 8.45, 8.15], "N24": [2.72, 9.41, 2.91], "N25": [6.81, 4.29, 10.28], "N26": [9.08, 0.67, 4.9], "N27": [0.22, 2.04, 4.36], "N28": [8.83, 8.58, 10.92], "N29": [4.14, 2.86, 6.56], "N30": [2.09, 1.67, 8.58], "N31": [4.63, 4.91, 4.65], "N32": [6.81, 4.12, 2.55], "N33": [9.22, 5.74, 6.67], "N34": [9.28, 2.9, 6.58], "N35": [4.42, 7.42, 1.33], "N36": [1.86, 0.17, 0.3], "N37": [9.03, 4.03, 0.93], "N38": [4.16, 11.0, 5.42], "N39": [3.83, 0.69, 2.48], "N40": [4.1, 5.25, 10.42], "N41": [7.07, 0.14, 3.15], "N42": [5.15, 9.08, 3.41], "N43": [2.75, 3.19, 3.56], "N44": [4.99, 5.14, 7.8], "O45": [4.12, 9.87, 0.55], "O46": [9.26, 8.27, 5.68], "O47": [2.71, 5.19, 6.16], "O48": [7.08, 1.91, 0.96], "O49": [8.5, 10.62, 9.13], "O50": [2.2, 10.32, 7.25], "O51": [0.53, 4.55, 7.42], "O52": [0.39, 3.21, 2.02], "O53": [0.66, 7.03, 6.59], "O54": [3.16, 6.91, 3.8], "O55": [2.4, 3.08, 10.89], "O56": [7.64, 10.5, 0.95], "O57": [7.62, 6.35, 1.67], "O58": [9.33, 3.99, 8.99], "O59": [6.92, 3.19, 7.84], "O60": [5.27, 2.46, 3.88], "O61": [7.24, 6.82, 5.12], "O62": [8.61, 6.26, 9.69], "O63": [4.64, 9.01, 7.33], "O64": [10.91, 2.27, 10.65], "O65": [2.31, 8.95, 9.78], "O66": [3.49, 5.1, 2.18], "Si67": [10.14, 1.57, 5.9], "Si68": [4.92, 8.69, 10.79], "Si69": [10.18, 0.81, 3.57], "Si70": [3.12, 10.66, 1.51], "Si71": [9.83, 4.28, 7.47], "Si72": [10.1, 2.67, 1.21], "Si73": [4.06, 10.4, 3.85], "Si74": [8.49, 4.71, 10.17], "Si75": [4.24, 4.56, 6.29], "Si76": [7.34, 8.14, 6.09], "Si77": [5.95, 3.99, 4.05], "Si78": [0.45, 7.12, 0.78], "Si79": [3.76, 2.05, 8.1], "Si80": [3.02, 5.13, 3.75], "Si81": [7.46, 0.29, 4.84], "Si82": [9.49, 7.61, 9.65], "Si83": [1.08, 3.31, 3.5], "Si84": [1.27, 9.93, 10.63], "Si85": [4.96, 1.43, 6.0], "Si86": [6.85, 9.4, 3.58], "Si87": [3.91, 3.59, 10.72], "Si88": [3.82, 10.33, 7.02], "Si89": [7.53, 2.85, 6.39], "Si90": [4.01, 2.37, 2.79], "Si91": [1.83, 7.37, 9.63], "Si92": [4.12, 6.09, 8.93], "Si93": [8.19, 5.49, 5.26], "Si94": [9.91, 10.19, 8.44], "Si95": [7.82, 0.76, 1.75], "Si96": [9.74, 8.76, 4.12], "Si97": [0.96, 9.08, 2.88], "Si98": [5.79, 8.5, 8.45], "Si99": [8.69, 7.56, 1.66], "Si100": [5.88, 3.93, 8.82], "Si101": [3.5, 6.02, 0.91], "Si102": [1.57, 5.78, 7.13], "Si103": [6.31, 3.32, 1.07], "Si104": [1.55, 1.88, 10.25], "Si105": [3.93, 7.98, 2.88], "Si106": [10.0, 7.32, 6.88], "Si107": [7.79, 9.88, 10.4], "Si108": [1.26, 0.34, 7.84], "Si109": [10.73, 6.05, 3.49], "Y110": [8.3, 4.97, 2.28]}}, "gap_in_hse06_ev": 4.78, "gap_in_r2scan_ev": 3.81, "levels": [{"charges": "0/−1", "above_valence_edge_in_hse06_ev": 0.65, "below_conduction_edge_in_hse06_ev": 4.13, "above_valence_edge_in_r2scan_ev": 0.13, "notes_on_hse06": ["Here the spin changes on the atoms beside the Y, and hardly on the Y itself."]}], "vertical_levels": [{"from_charge": "0", "to_charge": "−1", "above_valence_edge_in_hse06_ev": 2.17, "below_conduction_edge_in_hse06_ev": 2.61}], "states_in_hse06": [{"charge": "0", "unpaired_electrons": 1, "carriers": "on or beside the defect", "lowest_of_the_charges_tried_at_fermi_levels": "below 0.65 eV", "formation_energy_in_r2scan_ev": 1.35, "bonds_of_the_added_Y": "O at 2.16, N at 2.18, N at 2.21, N at 2.26, N at 2.42, N at 2.90, O at 3.00 Å", "atoms_with_most_spin": [{"atom": "N32", "spin": 0.78, "from_the_added_atom_angstrom": 2.3, "bonds": "Si at 1.74, Si at 1.76, Y at 2.26 Å"}], "other_minima": [{"uncorrected_energy_over_this_in_hse06_ev": -0.41, "unpaired_electrons": 1, "carriers": "some trapped elsewhere in the film"}, {"uncorrected_energy_over_this_in_hse06_ev": -0.2, "unpaired_electrons": 1, "carriers": "some trapped elsewhere in the film"}], "unpaired_electrons_tried_in_either_method": [1], "starts": {"HSE06": 4, "r²SCAN": 10}, "largest_force_ev_per_angstrom": 0.03, "relaxed_positions_of_atoms_that_moved_over_0.15_angstrom": {"N3": [9.51, 5.56, 4.39], "N4": [4.54, 2.84, 1.13], "N5": [0.11, 7.28, 10.06], "N6": [0.32, 7.89, 3.87], "N9": [7.23, 4.19, 5.07], "N11": [10.13, 6.48, 2.06], "N32": [6.41, 4.3, 2.39], "N33": [9.05, 5.8, 6.96], "N37": [9.13, 3.77, 0.65], "O48": [7.03, 2.05, 1.24], "O55": [2.29, 3.1, 10.74], "O57": [7.51, 6.37, 1.92], "O58": [9.2, 3.84, 8.89], "O59": [6.84, 3.33, 7.65], "O60": [5.3, 2.57, 3.75], "O64": [10.95, 2.01, 10.62], "O66": [3.64, 5.07, 2.18], "Si72": [10.15, 2.53, 1.08], "Si77": [5.83, 4.12, 4.02], "Si87": [3.81, 3.6, 10.6], "Si89": [7.52, 2.93, 6.25], "Si93": [8.23, 5.63, 5.42], "Si99": [8.62, 7.5, 1.81], "Si103": [6.15, 3.35, 0.93], "Si109": [10.89, 6.17, 3.72], "Y110": [8.63, 4.65, 2.58]}}, {"charge": "−1", "unpaired_electrons": 0, "lowest_of_the_charges_tried_at_fermi_levels": "above 0.65 eV", "formation_energy_in_r2scan_ev": 1.48, "correction_included_in_hse06_ev": 0.09, "bonds_of_the_added_Y": "O at 2.13, N at 2.15, N at 2.19, N at 2.23, N at 2.42, N at 2.99 Å", "unpaired_electrons_tried_in_either_method": [0], "starts": {"HSE06": 2, "r²SCAN": 8}, "largest_force_ev_per_angstrom": 0.009, "relaxed_positions_of_atoms_that_moved_over_0.15_angstrom": {"N2": [8.45, 8.68, 3.16], "N3": [9.48, 5.56, 4.36], "N4": [4.55, 2.81, 1.18], "N6": [0.32, 7.89, 3.86], "N9": [7.21, 4.19, 5.16], "N11": [10.12, 6.53, 2.04], "N32": [6.44, 4.11, 2.47], "N33": [9.08, 5.81, 6.95], "N37": [9.1, 3.79, 0.69], "O55": [2.31, 3.11, 10.76], "O57": [7.46, 6.59, 1.86], "O58": [9.24, 3.88, 8.91], "O59": [6.87, 3.31, 7.72], "O60": [5.16, 2.43, 3.99], "O64": [10.95, 2.04, 10.62], "Si72": [10.12, 2.56, 1.1], "Si85": [4.93, 1.51, 5.84], "Si93": [8.22, 5.61, 5.43], "Si96": [9.84, 8.83, 4.22], "Si109": [10.86, 6.18, 3.7], "Y110": [8.47, 4.83, 2.52]}}]}